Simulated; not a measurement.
{"formula": "Cs2FeSe2", "space_group": "Ibam", "property": "refractive index and optical absorption", "method": {"name": "r²SCAN+rVV10 by independent particles, moved to HSE06's gap, without excitons, local fields, phonons or spin–orbit coupling", "program": "dft", "known_error": "We have no test on magnets, and in our tests on 54 other crystals with direct gaps over 1.2 eV, it missed the refractive index measured below the gap by 3% on average."}, "notes": ["HSE06 can open a false gap in a magnetic chalcogenide, pnictide or intermetallic compound of V, Cr, Fe, Co or Ni that is really a metal, or make a real gap far too wide: in one of our tests three times the measured one.", "The onsets share the error of HSE06's gap. In our tests on 44 magnetic insulators of 3d metals, HSE06 missed the measured gap, mostly an edge of absorption, by 0.7 eV on average, and was usually too wide.", "Coordinates of k are in the reciprocal axes of the conventional cell.", "The remaining notes are on the crystal's structure and ground state.", "Without a U, the gap in r²SCAN+rVV10 of a compound with moments on an open d shell can be several times too narrow.", "r²SCAN+rVV10 can choose the wrong magnetic order, or give one to a crystal that really has none.", "r²SCAN puts the magnetic metals Cr, Fe and Co too low in energy beside many of their compounds, so this crystal's energy above the hull may be too high."], "caution": "Some of these results are doubtful; see the notes after them.", "values": {"refractive_index_at_long_wavelengths": 2.11, "electronic_permittivity": 4.43, "refractive_index_at_589_nm": 2.3, "refractive_index_at_589_nm_by_polarisation": {"along a": 2.06, "along b": 2.05, "along c": 2.71}, "birefringence_at_long_wavelengths": 0.346, "birefringence_at_589_nm": 0.657, "abbe_number": null, "onset_of_direct_absorption_at_1_per_μm_eV": 2.72, "onset_above_band_gap_eV": 0.1, "onset_of_direct_absorption_at_10_per_μm_eV": 2.75, "direct_absorption_at_589_nm_per_μm": 0, "efficiency_of_an_ideal_solar_cell_0.5_μm_thick_by_direct_absorption_percent": 7.9}, "structure": {"cell": {"a": 7.502, "b": 14.298, "c": 6.425}, "sites": [["Cs", "8j", 0.1631, 0.3507, 0], ["Fe", "4a", 0, 0, 0.25], ["Se", "8j", 0.1752, 0.0947, 0]], "relaxed_in": "r²SCAN+rVV10", "starting_structure": "a calculated one from the Alexandria database"}, "ground_state": {"method": "r²SCAN+rVV10", "program": "dft", "energy_above_hull_meV_per_atom": 25, "magnetic_order": "ferromagnetic", "kind_of_order_is_decided_in_this_method": false}, "notes_on_the_results": {"notes": ["Every transition is moved up by 1.53 eV, which makes the least direct gap 2.63 eV, as in HSE06. That is also its band gap, to within 0.02 eV.", "The transition across r²SCAN+rVV10's least direct gap, at the zone-boundary point k = (0, 1, 0), is forbidden or nearly so: its Kane energy 2|p|²/m is under 0.01 eV. The first transition at that point whose mean Kane energy is 1 eV or more lies 1.18 eV higher.", "Some polarisation reaches 1 per μm at 2.71 eV, and at 3.06 eV all of them do, a spread of 0.35 eV. By axis, it is first reached at 3.00 eV along a, 3.06 eV along b and 2.71 eV along c.", "Up to 10 eV, the mean ε₂, smoothed by 0.1 eV, has peaks of 6.2 at 2.8 eV, 5.3 at 5.6 eV and 5.0 at 7.7 eV.", "The mean index rises by 0.3594 from 656 to 486 nm, for an Abbe number of 3.6, which doesn't count, since the crystal absorbs at or near those wavelengths.", "Sunlight (AM1.5G) offers 4.8 mA/cm² above the band gap of 2.62 eV, of which a film 500 nm thick on a mirror, with no reflection at its front, absorbs 3.7. With only the radiative loss of a perfect absorber with that gap, a film's efficiency would be 7.9%. That is as uncertain as the absorption near the edge.", "The shift exceeds the gap that it corrects, so the strength of the absorption near the edge is uncertain. Where that absorption is strong, the index is uncertain too, even at long wavelengths. In a magnet one shift for all transitions is crude, and those within an ion's own shell, which colour many such crystals, are missing.", "The remaining notes are on the crystal's structure and ground state.", "The magnetic order is undecided, since the lowest states are too close to rank with confidence.", "The gap depends on the order: in r²SCAN+rVV10 and on the same k-points, another state, with opposed spins and no net moment, has a gap that is 0.07 eV wider."]}, "run_times": {"this_property": ["HSE06 single point with band energies, 2 runs (10 atoms, 32 k-points, bands at 5 k-points, spin-polarised): 37 to 98 s each on 16 vCPUs.", "PBEsol+U single point, 2 runs (10 atoms, 9 k-points, spin-polarised): 19 to 20 s each on 4 vCPUs (Intel Xeon).", "PBEsol+U search for the lowest filling of the orbitals (10 atoms, 9 k-points, spin-polarised, light settings): 90 s on 4 vCPUs (Intel Xeon).", "r²SCAN+rVV10 single point with independent-particle optics (10 atoms, 120 k-points, 60-point k-mesh for the optics, 140 bands, k·p interpolation between the k-points, spin-polarised): 59 s on 16 vCPUs (Intel Xeon).", "r²SCAN+rVV10 single point with independent-particle optics (10 atoms, 120 k-points, 1 k-point for the optics, 28 empty bands, spin-polarised): 58 s on 16 vCPUs (Intel Xeon).", "Together these used 76 vCPU-minutes."]}}